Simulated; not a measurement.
{"material": "amorphous Sr₀.₇Si₀.₃O₁.₃ on 4H-SiC", "family": "amorphous insulators on GaN and silicon carbide", "design": {"channel": "4H-SiC", "host": "Sr", "guest": "Si", "share": 0.3, "nitrogen": 0}, "what": "one periodic stack of amorphous Sr₀.₇Si₀.₃O₁.₃ and 4H-SiC(0001), with two interfaces", "formula": "Sr30C120H24O68Si133", "method": "Quenched from the melt with the learned potential PET-MAD, and partly relaxed in r²SCAN with the channel's inner planes held. The barriers use this stack's line-up, HSE06 edges for the channel, and dielectric-dependent PBE0 edges for the vibrating glass. The channel is two mirrored halves, whose backs are capped with hydrogen and face each other across a gap.", "check_against_measurements": {"summary": "Barriers for holes were compared with 18 photoemission values from three groups, mostly of simple oxides on GaN. A change of insulator within one group's values was 0.63 eV off, against 1.03 eV for predicting no change, but among the metal oxides alone it was hardly better than predicting no change. Barriers for electrons failed the same check (1.6 eV off, no better than no change), and oxynitrides, the interface's own dipole and the other properties are unchecked.", "properties": {"barrier for holes": {"bar": "missed, with an error in a change of 0.63 eV, where 0.5 was allowed and predicting no change gives 1.03", "least_change_taken_as_resolved": "0.65 eV"}}, "failed": {"barrier for electrons": "an error in a change of 1.63 eV, against a bar of 0.50 and 1.60 for predicting no change"}}, "known_limit": "Against 12 measured cases on GaN and SiC, ten of this method's conduction edges were within about 0.8 eV, as often high as low. MgO's was about 3 eV too low, and that of an oxide of Al and Ti 1.5 eV too high. So a change in the barrier for electrons between insulators was no better than predicting none.", "caveats": ["By our own rule, a cell is partly crystallised if its cations' strongest Bragg peak is over half a perfect crystal's. Glassy ones have 0.15 to 0.4 of it, and some lie between.", "The hybrid's gaps of these glasses can miss those of real films by about 2 eV either way. Silica's is 9.9 eV against a measured 8.9 (Afanas'ev and Stesmans, 2000), and MgO's barriers on GaN are 2.3 eV for holes and 0.1 for electrons, against a measured 1.2 and 2.8 (Supardan and colleagues, 2019)."], "quench_ps": 13.8, "partly_crystallised": false, "strongest_bragg_peak_of_the_cations": 0.323, "barriers_ev": {"electrons": 0.472, "holes": 2.151}, "r2scan_gap_at_one_k_point_ev": 0.686, "largest_force_left_ev_angstrom": 0.124, "structure_from_learned_potential": {"lattice_angstrom": [[9.228, 5.328, 0.0], [-9.228, 5.328, 0.0], [0.0, 0.0, 48.274]], "sites_fractional": [["Si", 0.9958, 0.5087, 0.5695], ["Si", 0.1703, 0.8393, 0.5695], ["Si", 0.0012, 0.9961, 0.5691], ["Si", 0.1704, 0.3348, 0.5696], ["Si", 0.3297, 0.6675, 0.5707], ["Si", 0.3364, 0.1681, 0.5558], ["Si", 0.498, 0.5004, 0.5699], ["Si", 0.6661, 0.8339, 0.5678], ["Si", 0.5045, 0.0037, 0.569], ["Si", 0.6657, 0.3315, 0.5683], ["Si", 0.8276, 0.6657, 0.5695], ["Si", 0.8394, 0.1752, 0.5696], ["C", 0.167, 0.6714, 0.5559], ["C", 0.3365, 0.0006, 0.554], ["C", 0.1664, 0.1661, 0.5547], ["C", 0.3333, 0.5018, 0.5561], ["C", 0.4975, 0.8337, 0.5557], ["C", 0.5019, 0.3372, 0.5541], ["C", 0.6634, 0.6654, 0.555], ["C", 0.8374, 0.0043, 0.556], ["C", 0.6699, 0.168, 0.555], ["C", 0.8287, 0.5003, 0.5549], ["C", 0.9997, 0.8314, 0.5556], ["C", 0.005, 0.3405, 0.5562], ["Si", 0.1664, 0.6671, 0.5165], ["Si", 0.3337, 0.9981, 0.5145], ["Si", 0.1648, 0.1666, 0.5147], ["Si", 0.3334, 0.5014, 0.5166], ["Si", 0.4993, 0.833, 0.5164], ["Si", 0.5021, 0.336, 0.5146], ["Si", 0.6659, 0.6663, 0.5161], ["Si", 0.8338, 0.0006, 0.5164], ["Si", 0.6681, 0.1667, 0.516], ["Si", 0.833, 0.5002, 0.5161], ["Si", 0.999, 0.8319, 0.5163], ["Si", 0.001, 0.3354, 0.5166], ["C", 0.1667, 0.5, 0.5026], ["C", 0.3333, 0.8333, 0.5026], ["C", 0.1667, 1.0, 0.5026], ["C", 0.3333, 0.3333, 0.5026], ["C", 0.5, 0.6667, 0.5026], ["C", 0.5, 0.1667, 0.5026], ["C", 0.6667, 0.5, 0.5026], ["C", 0.8333, 0.8333, 0.5026], ["C", 0.6667, 1.0, 0.5026], ["C", 0.8333, 0.3333, 0.5026], ["C", 0.0, 0.6667, 0.5026], ["C", 0.0, 0.1667, 0.5026], ["Si", 0.1667, 0.5, 0.4634], ["Si", 0.3333, 0.8333, 0.4634], ["Si", 0.1667, 1.0, 0.4634], ["Si", 0.3333, 0.3333, 0.4634], ["Si", 0.5, 0.6667, 0.4634], ["Si", 0.5, 0.1667, 0.4634], ["Si", 0.6667, 0.5, 0.4634], ["Si", 0.8333, 0.8333, 0.4634], ["Si", 0.6667, 1.0, 0.4634], ["Si", 0.8333, 0.3333, 0.4634], ["Si", 0.0, 0.6667, 0.4634], ["Si", 0.0, 0.1667, 0.4634], ["C", 0.1667, 0.6667, 0.4503], ["C", 0.3333, 0.0, 0.4503], ["C", 0.1667, 0.1667, 0.4503], ["C", 0.3333, 0.5, 0.4503], ["C", 0.5, 0.8333, 0.4503], ["C", 0.5, 0.3333, 0.4503], ["C", 0.6667, 0.6667, 0.4503], ["C", 0.8333, 0.0, 0.4503], ["C", 0.6667, 0.1667, 0.4503], ["C", 0.8333, 0.5, 0.4503], ["C", 0.0, 0.8333, 0.4503], ["C", 0.0, 0.3333, 0.4503], ["Si", 0.1667, 0.6667, 0.4112], ["Si", 0.3333, 0.0, 0.4112], ["Si", 0.1667, 0.1667, 0.4112], ["Si", 0.3333, 0.5, 0.4112], ["Si", 0.5, 0.8333, 0.4112], ["Si", 0.5, 0.3333, 0.4112], ["Si", 0.6667, 0.6667, 0.4112], ["Si", 0.8333, 0.0, 0.4112], ["Si", 0.6667, 0.1667, 0.4112], ["Si", 0.8333, 0.5, 0.4112], ["Si", 0.0, 0.8333, 0.4112], ["Si", 0.0, 0.3333, 0.4112], ["C", 1.0, 0.5, 0.3983], ["C", 0.1667, 0.8333, 0.3983], ["C", 0.0, 0.0, 0.3983], ["C", 0.1667, 0.3333, 0.3983], ["C", 0.3333, 0.6667, 0.3983], ["C", 0.3333, 0.1667, 0.3983], ["C", 0.5, 0.5, 0.3983], ["C", 0.6667, 0.8333, 0.3983], ["C", 0.5, 1.0, 0.3983], ["C", 0.6667, 0.3333, 0.3983], ["C", 0.8333, 0.6667, 0.3983], ["C", 0.8333, 0.1667, 0.3983], ["Si", 1.0, 0.5, 0.359], ["Si", 0.1667, 0.8333, 0.359], ["Si", 0.0, 0.0, 0.359], ["Si", 0.1667, 0.3333, 0.359], ["Si", 0.3333, 0.6667, 0.359], ["Si", 0.3333, 0.1667, 0.359], ["Si", 0.5, 0.5, 0.359], ["Si", 0.6667, 0.8333, 0.359], ["Si", 0.5, 1.0, 0.359], ["Si", 0.6667, 0.3333, 0.359], ["Si", 0.8333, 0.6667, 0.359], ["Si", 0.8333, 0.1667, 0.359], ["C", 0.1667, 0.6667, 0.346], ["C", 0.3333, 0.0, 0.346], ["C", 0.1667, 0.1667, 0.346], ["C", 0.3333, 0.5, 0.346], ["C", 0.5, 0.8333, 0.346], ["C", 0.5, 0.3333, 0.346], ["C", 0.6667, 0.6667, 0.346], ["C", 0.8333, 0.0, 0.346], ["C", 0.6667, 0.1667, 0.346], ["C", 0.8333, 0.5, 0.346], ["C", 0.0, 0.8333, 0.346], ["C", 0.0, 0.3333, 0.346], ["H", 0.1667, 0.6667, 0.3238], ["H", 0.3333, 0.0, 0.3238], ["H", 0.1667, 0.1667, 0.3238], ["H", 0.3333, 0.5, 0.3238], ["H", 0.5, 0.8333, 0.3238], ["H", 0.5, 0.3333, 0.3238], ["H", 0.6667, 0.6667, 0.3238], ["H", 0.8333, 0.0, 0.3238], ["H", 0.6667, 0.1667, 0.3238], ["H", 0.8333, 0.5, 0.3238], ["H", 0.0, 0.8333, 0.3238], ["H", 0.0, 0.3333, 0.3238], ["Si", 0.001, 0.4998, 0.0072], ["Si", 0.1687, 0.8379, 0.0014], ["Si", 0.9991, 0.9982, 0.9972], ["Si", 0.1669, 0.3314, 0.9978], ["Si", 0.3379, 0.6683, 0.9979], ["Si", 0.332, 0.1671, 0.0017], ["Si", 0.4995, 0.5021, 0.0009], ["Si", 0.6683, 0.8384, 0.9973], ["Si", 0.4989, 0.0002, 0.0019], ["Si", 0.6628, 0.3325, 0.0015], ["Si", 0.8289, 0.6664, 0.9996], ["Si", 0.8313, 0.1687, 0.9982], ["C", 0.1684, 0.6686, 0.0123], ["C", 0.3329, 0.001, 0.015], ["C", 0.1645, 0.1653, 0.0125], ["C", 0.332, 0.4996, 0.0123], ["C", 0.5003, 0.8342, 0.0129], ["C", 0.4988, 0.3348, 0.014], ["C", 0.6665, 0.6691, 0.0129], ["C", 0.8352, 0.0035, 0.0118], ["C", 0.6659, 0.1681, 0.0131], ["C", 0.8327, 0.5005, 0.0131], ["C", 0.9975, 0.8306, 0.0121], ["C", 0.0007, 0.3331, 0.0128], ["Si", 0.168, 0.6676, 0.0526], ["Si", 0.3332, 0.0003, 0.0531], ["Si", 0.1658, 0.1664, 0.0516], ["Si", 0.3334, 0.4999, 0.0516], ["Si", 0.5006, 0.8332, 0.0518], ["Si", 0.4992, 0.3333, 0.0527], ["Si", 0.6668, 0.6681, 0.0519], ["Si", 0.8336, 0.0005, 0.051], ["Si", 0.6665, 0.1663, 0.0523], ["Si", 0.8328, 0.5003, 0.053], ["Si", 0.999, 0.8335, 0.0518], ["Si", 0.0003, 0.3321, 0.0525], ["C", 0.1667, 0.5, 0.0651], ["C", 0.3333, 0.8333, 0.0651], ["C", 0.1667, 1.0, 0.0651], ["C", 0.3333, 0.3333, 0.0651], ["C", 0.5, 0.6667, 0.0651], ["C", 0.5, 0.1667, 0.0651], ["C", 0.6667, 0.5, 0.0651], ["C", 0.8333, 0.8333, 0.0651], ["C", 0.6667, 1.0, 0.0651], ["C", 0.8333, 0.3333, 0.0651], ["C", 0.0, 0.6667, 0.0651], ["C", 0.0, 0.1667, 0.0651], ["Si", 0.1667, 0.5, 0.1043], ["Si", 0.3333, 0.8333, 0.1043], ["Si", 0.1667, 1.0, 0.1043], ["Si", 0.3333, 0.3333, 0.1043], ["Si", 0.5, 0.6667, 0.1043], ["Si", 0.5, 0.1667, 0.1043], ["Si", 0.6667, 0.5, 0.1043], ["Si", 0.8333, 0.8333, 0.1043], ["Si", 0.6667, 1.0, 0.1043], ["Si", 0.8333, 0.3333, 0.1043], ["Si", 0.0, 0.6667, 0.1043], ["Si", 0.0, 0.1667, 0.1043], ["C", 0.1667, 0.6667, 0.1174], ["C", 0.3333, 0.0, 0.1174], ["C", 0.1667, 0.1667, 0.1174], ["C", 0.3333, 0.5, 0.1174], ["C", 0.5, 0.8333, 0.1174], ["C", 0.5, 0.3333, 0.1174], ["C", 0.6667, 0.6667, 0.1174], ["C", 0.8333, 0.0, 0.1174], ["C", 0.6667, 0.1667, 0.1174], ["C", 0.8333, 0.5, 0.1174], ["C", 0.0, 0.8333, 0.1174], ["C", 0.0, 0.3333, 0.1174], ["Si", 0.1667, 0.6667, 0.1565], ["Si", 0.3333, 0.0, 0.1565], ["Si", 0.1667, 0.1667, 0.1565], ["Si", 0.3333, 0.5, 0.1565], ["Si", 0.5, 0.8333, 0.1565], ["Si", 0.5, 0.3333, 0.1565], ["Si", 0.6667, 0.6667, 0.1565], ["Si", 0.8333, 0.0, 0.1565], ["Si", 0.6667, 0.1667, 0.1565], ["Si", 0.8333, 0.5, 0.1565], ["Si", 0.0, 0.8333, 0.1565], ["Si", 0.0, 0.3333, 0.1565], ["C", 1.0, 0.5, 0.1694], ["C", 0.1667, 0.8333, 0.1694], ["C", 0.0, 0.0, 0.1694], ["C", 0.1667, 0.3333, 0.1694], ["C", 0.3333, 0.6667, 0.1694], ["C", 0.3333, 0.1667, 0.1694], ["C", 0.5, 0.5, 0.1694], ["C", 0.6667, 0.8333, 0.1694], ["C", 0.5, 1.0, 0.1694], ["C", 0.6667, 0.3333, 0.1694], ["C", 0.8333, 0.6667, 0.1694], ["C", 0.8333, 0.1667, 0.1694], ["Si", 1.0, 0.5, 0.2086], ["Si", 0.1667, 0.8333, 0.2086], ["Si", 0.0, 0.0, 0.2086], ["Si", 0.1667, 0.3333, 0.2086], ["Si", 0.3333, 0.6667, 0.2086], ["Si", 0.3333, 0.1667, 0.2086], ["Si", 0.5, 0.5, 0.2086], ["Si", 0.6667, 0.8333, 0.2086], ["Si", 0.5, 1.0, 0.2086], ["Si", 0.6667, 0.3333, 0.2086], ["Si", 0.8333, 0.6667, 0.2086], ["Si", 0.8333, 0.1667, 0.2086], ["C", 0.1667, 0.6667, 0.2217], ["C", 0.3333, 0.0, 0.2217], ["C", 0.1667, 0.1667, 0.2217], ["C", 0.3333, 0.5, 0.2217], ["C", 0.5, 0.8333, 0.2217], ["C", 0.5, 0.3333, 0.2217], ["C", 0.6667, 0.6667, 0.2217], ["C", 0.8333, 0.0, 0.2217], ["C", 0.6667, 0.1667, 0.2217], ["C", 0.8333, 0.5, 0.2217], ["C", 0.0, 0.8333, 0.2217], ["C", 0.0, 0.3333, 0.2217], ["H", 0.1667, 0.6667, 0.2439], ["H", 0.3333, 0.0, 0.2439], ["H", 0.1667, 0.1667, 0.2439], ["H", 0.3333, 0.5, 0.2439], ["H", 0.5, 0.8333, 0.2439], ["H", 0.5, 0.3333, 0.2439], ["H", 0.6667, 0.6667, 0.2439], ["H", 0.8333, 0.0, 0.2439], ["H", 0.6667, 0.1667, 0.2439], ["H", 0.8333, 0.5, 0.2439], ["H", 0.0, 0.8333, 0.2439], ["H", 0.0, 0.3333, 0.2439], ["Si", 0.6501, 0.683, 0.7595], ["O", 0.8166, 0.6661, 0.603], ["O", 0.1223, 0.3198, 0.7764], ["O", 0.0229, 0.999, 0.6026], ["O", 0.8444, 0.5128, 0.825], ["Si", 0.0265, 0.2903, 0.7011], ["Sr", 0.481, 0.498, 0.8109], ["O", 0.8047, 0.6369, 0.9652], ["O", 0.6363, 0.4586, 0.9208], ["O", 0.8329, 0.2016, 0.7856], ["O", 0.6646, 0.2619, 0.8749], ["O", 0.4818, 0.6929, 0.8922], ["Sr", 0.3018, 0.4944, 0.9293], ["O", 0.0326, 0.0273, 0.8398], ["O", 0.6555, 0.2169, 0.6962], ["Sr", 0.09, 0.2926, 0.8586], ["Sr", 0.648, 0.9834, 0.7017], ["O", 0.6848, 0.8174, 0.7381], ["O", 0.0389, 0.3768, 0.906], ["O", 0.0032, 0.4176, 0.6861], ["O", 0.8226, 0.141, 0.855], ["O", 0.8915, 0.5881, 0.6837], ["Sr", 0.7658, 0.2986, 0.9266], ["Sr", 0.2373, 0.5565, 0.7473], ["O", 0.216, 0.6664, 0.9069], ["Sr", 0.0053, 0.7771, 0.6338], ["O", 0.1197, 0.9608, 0.7686], ["Sr", 0.9225, 0.0422, 0.7576], ["O", 0.4826, 0.0085, 0.9678], ["O", 0.546, 0.5488, 0.6705], ["O", 0.4065, 0.9774, 0.6926], ["Si", 0.0695, 0.974, 0.8692], ["Sr", 0.3917, 0.1941, 0.8899], ["Sr", 0.3588, 0.8709, 0.6401], ["O", 0.1172, 0.6583, 0.7168], ["Si", 0.9895, 0.3474, 0.7857], ["O", 0.4714, 0.2118, 0.6592], ["Sr", 0.0965, 0.4455, 0.6295], ["O", 0.125, 0.7104, 0.8191], ["O", 0.4082, 0.2053, 0.7145], ["Si", 0.3397, 0.0104, 0.9549], ["O", 0.4977, 0.0121, 0.6022], ["Si", 0.0107, 0.551, 0.8305], ["O", 0.0026, 0.9821, 0.9643], ["O", 0.9915, 0.4781, 0.7672], ["Si", 0.6525, 0.4933, 0.9526], ["O", 0.6666, 0.8422, 0.9646], ["O", 0.6069, 0.9308, 0.6554], ["Si", 0.047, 0.5942, 0.6865], ["Si", 0.0292, 0.0343, 0.6808], ["Si", 0.0594, 0.5362, 0.8989], ["O", 0.6435, 0.3192, 0.6013], ["Sr", 0.313, 0.2576, 0.7574], ["O", 0.601, 0.6037, 0.8542], ["Sr", 0.2312, 0.0101, 0.8135], ["O", 0.7209, 0.7452, 0.7905], ["O", 0.3383, 0.6699, 0.9652], ["O", 0.6621, 0.3563, 0.9678], ["O", 0.0474, 0.0307, 0.7138], ["Si", 0.4844, 0.1534, 0.6903], ["O", 0.3393, 0.002, 0.9227], ["Sr", 0.6665, 0.4793, 0.635], ["Sr", 0.196, 0.9237, 0.7213], ["Sr", 0.0212, 0.8088, 0.9277], ["O", 0.1948, 0.8622, 0.9675], ["Sr", 0.8391, 0.0008, 0.6292], ["O", 0.474, 0.5663, 0.7622], ["Sr", 0.5129, 0.8551, 0.9296], ["O", 0.5137, 0.4972, 0.9666], ["O", 0.1956, 0.873, 0.6027], ["O", 0.4921, 0.4822, 0.6035], ["Sr", 0.6717, 0.2393, 0.8183], ["O", 0.8819, 0.8948, 0.6703], ["O", 0.3406, 0.5621, 0.8446], ["O", 0.1579, 0.323, 0.965], ["O", 0.1469, 0.6674, 0.66], ["O", 0.1643, 0.0507, 0.6629], ["Sr", 0.7418, 0.6885, 0.6991], ["O", 0.0276, 0.4148, 0.8182], ["Sr", 0.8111, 0.398, 0.7277], ["O", 0.1874, 0.3677, 0.7146], ["Sr", 0.511, 0.6801, 0.6332], ["O", 0.8304, 0.1912, 0.9656], ["Sr", 0.9375, 0.6932, 0.7825], ["O", 0.0362, 0.543, 0.8643], ["O", 0.3399, 0.1527, 0.9677], ["Sr", 0.3408, 0.3323, 0.6813], ["O", 0.1789, 0.3153, 0.603], ["O", 0.6949, 0.0671, 0.9043], ["O", 0.8494, 0.193, 0.6034], ["O", 0.3623, 0.4062, 0.8842], ["O", 0.3176, 0.6599, 0.6048], ["Si", 0.4478, 0.5674, 0.8697], ["Sr", 0.7624, 0.8821, 0.843], ["O", 0.9323, 0.5541, 0.9134], ["Sr", 0.7728, 0.5468, 0.8748], ["O", 0.1046, 0.0954, 0.8936], ["Sr", 0.3134, 0.78, 0.8614], ["O", 0.667, 0.8324, 0.6009], ["O", 0.4362, 0.2505, 0.8012], ["O", 0.9283, 0.821, 0.879], ["O", 0.9845, 0.5269, 0.6026], ["O", 0.5428, 0.9982, 0.8537], ["O", 0.024, 0.1899, 0.674], ["Si", 0.6809, 0.1137, 0.8726], ["O", 0.2185, 0.9674, 0.8642], ["Sr", 0.666, 0.1713, 0.6345], ["Sr", 0.2757, 0.1562, 0.6172], ["Sr", 0.9656, 0.1333, 0.9319], ["O", 0.8931, 0.1993, 0.7216], ["O", 0.7357, 0.5983, 0.7474]]}, "structure_after_r2scan": {"lattice_angstrom": [[9.228, 5.328, 0.0], [-9.228, 5.328, 0.0], [0.0, 0.0, 48.274]], "sites_fractional": [["Si", 0.9959, 0.5075, 0.5689], ["Si", 0.1691, 0.837, 0.5685], ["Si", 0.9996, 0.9938, 0.5681], ["Si", 0.1722, 0.3317, 0.569], ["Si", 0.329, 0.6651, 0.5699], ["Si", 0.3363, 0.168, 0.5564], ["Si", 0.4986, 0.5003, 0.5688], ["Si", 0.6634, 0.8311, 0.5673], ["Si", 0.5032, 0.0019, 0.5688], ["Si", 0.6652, 0.3294, 0.5679], ["Si", 0.8268, 0.6643, 0.5684], ["Si", 0.8385, 0.1734, 0.5694], ["C", 0.1667, 0.6697, 0.5554], ["C", 0.336, 0.0005, 0.5539], ["C", 0.1656, 0.1637, 0.554], ["C", 0.3332, 0.5004, 0.5555], ["C", 0.4962, 0.8324, 0.5553], ["C", 0.502, 0.336, 0.5539], ["C", 0.6635, 0.6652, 0.5542], ["C", 0.8353, 0.0022, 0.5559], ["C", 0.6692, 0.1662, 0.5549], ["C", 0.8283, 0.4985, 0.5546], ["C", 0.9989, 0.8296, 0.5549], ["C", 0.0052, 0.3389, 0.5564], ["Si", 0.1663, 0.6668, 0.5163], ["Si", 0.3337, 0.9984, 0.5145], ["Si", 0.165, 0.1661, 0.5145], ["Si", 0.3333, 0.5012, 0.5163], ["Si", 0.4991, 0.8329, 0.5163], ["Si", 0.5019, 0.3355, 0.5144], ["Si", 0.6657, 0.6663, 0.5158], ["Si", 0.8334, 0.0002, 0.5164], ["Si", 0.668, 0.1663, 0.516], ["Si", 0.8328, 0.4996, 0.516], ["Si", 0.9989, 0.8314, 0.516], ["Si", 0.0013, 0.3353, 0.5167], ["C", 0.1667, 0.5, 0.5026], ["C", 0.3333, 0.8333, 0.5026], ["C", 0.1667, 1.0, 0.5026], ["C", 0.3333, 0.3333, 0.5026], ["C", 0.5, 0.6667, 0.5026], ["C", 0.5, 0.1667, 0.5026], ["C", 0.6667, 0.5, 0.5026], ["C", 0.8333, 0.8333, 0.5026], ["C", 0.6667, 1.0, 0.5026], ["C", 0.8333, 0.3333, 0.5026], ["C", 0.0, 0.6667, 0.5026], ["C", 0.0, 0.1667, 0.5026], ["Si", 0.1667, 0.5, 0.4634], ["Si", 0.3333, 0.8333, 0.4634], ["Si", 0.1667, 1.0, 0.4634], ["Si", 0.3333, 0.3333, 0.4634], ["Si", 0.5, 0.6667, 0.4634], ["Si", 0.5, 0.1667, 0.4634], ["Si", 0.6667, 0.5, 0.4634], ["Si", 0.8333, 0.8333, 0.4634], ["Si", 0.6667, 1.0, 0.4634], ["Si", 0.8333, 0.3333, 0.4634], ["Si", 0.0, 0.6667, 0.4634], ["Si", 0.0, 0.1667, 0.4634], ["C", 0.1667, 0.6667, 0.4503], ["C", 0.3333, 0.0, 0.4503], ["C", 0.1667, 0.1667, 0.4503], ["C", 0.3333, 0.5, 0.4503], ["C", 0.5, 0.8333, 0.4503], ["C", 0.5, 0.3333, 0.4503], ["C", 0.6667, 0.6667, 0.4503], ["C", 0.8333, 0.0, 0.4503], ["C", 0.6667, 0.1667, 0.4503], ["C", 0.8333, 0.5, 0.4503], ["C", 0.0, 0.8333, 0.4503], ["C", 0.0, 0.3333, 0.4503], ["Si", 0.1667, 0.6667, 0.4112], ["Si", 0.3333, 0.0, 0.4112], ["Si", 0.1667, 0.1667, 0.4112], ["Si", 0.3333, 0.5, 0.4112], ["Si", 0.5, 0.8333, 0.4112], ["Si", 0.5, 0.3333, 0.4112], ["Si", 0.6667, 0.6667, 0.4112], ["Si", 0.8333, 0.0, 0.4112], ["Si", 0.6667, 0.1667, 0.4112], ["Si", 0.8333, 0.5, 0.4112], ["Si", 0.0, 0.8333, 0.4112], ["Si", 0.0, 0.3333, 0.4112], ["C", 1.0, 0.5, 0.3983], ["C", 0.1667, 0.8333, 0.3983], ["C", 0.0, 0.0, 0.3983], ["C", 0.1667, 0.3333, 0.3983], ["C", 0.3333, 0.6667, 0.3983], ["C", 0.3333, 0.1667, 0.3983], ["C", 0.5, 0.5, 0.3983], ["C", 0.6667, 0.8333, 0.3983], ["C", 0.5, 1.0, 0.3983], ["C", 0.6667, 0.3333, 0.3983], ["C", 0.8333, 0.6667, 0.3983], ["C", 0.8333, 0.1667, 0.3983], ["Si", 1.0, 0.5, 0.359], ["Si", 0.1667, 0.8333, 0.359], ["Si", 0.0, 0.0, 0.359], ["Si", 0.1667, 0.3333, 0.359], ["Si", 0.3333, 0.6667, 0.359], ["Si", 0.3333, 0.1667, 0.359], ["Si", 0.5, 0.5, 0.359], ["Si", 0.6667, 0.8333, 0.359], ["Si", 0.5, 1.0, 0.359], ["Si", 0.6667, 0.3333, 0.359], ["Si", 0.8333, 0.6667, 0.359], ["Si", 0.8333, 0.1667, 0.359], ["C", 0.1667, 0.6667, 0.346], ["C", 0.3333, 0.0, 0.346], ["C", 0.1667, 0.1667, 0.346], ["C", 0.3333, 0.5, 0.346], ["C", 0.5, 0.8333, 0.346], ["C", 0.5, 0.3333, 0.346], ["C", 0.6667, 0.6667, 0.346], ["C", 0.8333, 0.0, 0.346], ["C", 0.6667, 0.1667, 0.346], ["C", 0.8333, 0.5, 0.346], ["C", 0.0, 0.8333, 0.346], ["C", 0.0, 0.3333, 0.346], ["H", 0.1667, 0.6667, 0.3238], ["H", 0.3333, 0.0, 0.3238], ["H", 0.1667, 0.1667, 0.3238], ["H", 0.3333, 0.5, 0.3238], ["H", 0.5, 0.8333, 0.3238], ["H", 0.5, 0.3333, 0.3238], ["H", 0.6667, 0.6667, 0.3238], ["H", 0.8333, 0.0, 0.3238], ["H", 0.6667, 0.1667, 0.3238], ["H", 0.8333, 0.5, 0.3238], ["H", 0.0, 0.8333, 0.3238], ["H", 0.0, 0.3333, 0.3238], ["Si", 0.0008, 0.4986, 0.0072], ["Si", 0.1687, 0.8361, 0.0014], ["Si", 0.9988, 0.9962, 0.9974], ["Si", 0.1664, 0.3296, 0.9979], ["Si", 0.337, 0.6662, 0.9976], ["Si", 0.332, 0.1656, 0.0012], ["Si", 0.4997, 0.5006, 0.0007], ["Si", 0.6677, 0.8368, 0.9969], ["Si", 0.4992, 0.9988, 0.0017], ["Si", 0.663, 0.331, 0.0015], ["Si", 0.8292, 0.6652, 0.0], ["Si", 0.8313, 0.1677, 0.9982], ["C", 0.1685, 0.6673, 0.0122], ["C", 0.3333, 0.0, 0.0147], ["C", 0.1648, 0.1638, 0.0124], ["C", 0.3323, 0.4983, 0.012], ["C", 0.5001, 0.8328, 0.0126], ["C", 0.4984, 0.3331, 0.0137], ["C", 0.6663, 0.668, 0.0127], ["C", 0.8348, 0.0019, 0.0115], ["C", 0.6657, 0.1667, 0.013], ["C", 0.8325, 0.4992, 0.0132], ["C", 0.9979, 0.8294, 0.0122], ["C", 0.0006, 0.3319, 0.0128], ["Si", 0.1679, 0.6673, 0.0526], ["Si", 0.3331, 0.0002, 0.0529], ["Si", 0.1661, 0.1661, 0.0515], ["Si", 0.3336, 0.4997, 0.0515], ["Si", 0.5006, 0.8328, 0.0516], ["Si", 0.4989, 0.3328, 0.0525], ["Si", 0.6667, 0.6681, 0.0517], ["Si", 0.8333, 0.0002, 0.0509], ["Si", 0.6663, 0.1659, 0.0522], ["Si", 0.8328, 0.5, 0.0531], ["Si", 0.999, 0.833, 0.0518], ["Si", 0.0003, 0.3321, 0.0525], ["C", 0.1667, 0.5, 0.0651], ["C", 0.3333, 0.8333, 0.0651], ["C", 0.1667, 1.0, 0.0651], ["C", 0.3333, 0.3333, 0.0651], ["C", 0.5, 0.6667, 0.0651], ["C", 0.5, 0.1667, 0.0651], ["C", 0.6667, 0.5, 0.0651], ["C", 0.8333, 0.8333, 0.0651], ["C", 0.6667, 1.0, 0.0651], ["C", 0.8333, 0.3333, 0.0651], ["C", 0.0, 0.6667, 0.0651], ["C", 0.0, 0.1667, 0.0651], ["Si", 0.1667, 0.5, 0.1043], ["Si", 0.3333, 0.8333, 0.1043], ["Si", 0.1667, 1.0, 0.1043], ["Si", 0.3333, 0.3333, 0.1043], ["Si", 0.5, 0.6667, 0.1043], ["Si", 0.5, 0.1667, 0.1043], ["Si", 0.6667, 0.5, 0.1043], ["Si", 0.8333, 0.8333, 0.1043], ["Si", 0.6667, 1.0, 0.1043], ["Si", 0.8333, 0.3333, 0.1043], ["Si", 0.0, 0.6667, 0.1043], ["Si", 0.0, 0.1667, 0.1043], ["C", 0.1667, 0.6667, 0.1174], ["C", 0.3333, 0.0, 0.1174], ["C", 0.1667, 0.1667, 0.1174], ["C", 0.3333, 0.5, 0.1174], ["C", 0.5, 0.8333, 0.1174], ["C", 0.5, 0.3333, 0.1174], ["C", 0.6667, 0.6667, 0.1174], ["C", 0.8333, 0.0, 0.1174], ["C", 0.6667, 0.1667, 0.1174], ["C", 0.8333, 0.5, 0.1174], ["C", 0.0, 0.8333, 0.1174], ["C", 0.0, 0.3333, 0.1174], ["Si", 0.1667, 0.6667, 0.1565], ["Si", 0.3333, 0.0, 0.1565], ["Si", 0.1667, 0.1667, 0.1565], ["Si", 0.3333, 0.5, 0.1565], ["Si", 0.5, 0.8333, 0.1565], ["Si", 0.5, 0.3333, 0.1565], ["Si", 0.6667, 0.6667, 0.1565], ["Si", 0.8333, 0.0, 0.1565], ["Si", 0.6667, 0.1667, 0.1565], ["Si", 0.8333, 0.5, 0.1565], ["Si", 0.0, 0.8333, 0.1565], ["Si", 0.0, 0.3333, 0.1565], ["C", 1.0, 0.5, 0.1694], ["C", 0.1667, 0.8333, 0.1694], ["C", 0.0, 0.0, 0.1694], ["C", 0.1667, 0.3333, 0.1694], ["C", 0.3333, 0.6667, 0.1694], ["C", 0.3333, 0.1667, 0.1694], ["C", 0.5, 0.5, 0.1694], ["C", 0.6667, 0.8333, 0.1694], ["C", 0.5, 1.0, 0.1694], ["C", 0.6667, 0.3333, 0.1694], ["C", 0.8333, 0.6667, 0.1694], ["C", 0.8333, 0.1667, 0.1694], ["Si", 1.0, 0.5, 0.2086], ["Si", 0.1667, 0.8333, 0.2086], ["Si", 0.0, 0.0, 0.2086], ["Si", 0.1667, 0.3333, 0.2086], ["Si", 0.3333, 0.6667, 0.2086], ["Si", 0.3333, 0.1667, 0.2086], ["Si", 0.5, 0.5, 0.2086], ["Si", 0.6667, 0.8333, 0.2086], ["Si", 0.5, 1.0, 0.2086], ["Si", 0.6667, 0.3333, 0.2086], ["Si", 0.8333, 0.6667, 0.2086], ["Si", 0.8333, 0.1667, 0.2086], ["C", 0.1667, 0.6667, 0.2217], ["C", 0.3333, 0.0, 0.2217], ["C", 0.1667, 0.1667, 0.2217], ["C", 0.3333, 0.5, 0.2217], ["C", 0.5, 0.8333, 0.2217], ["C", 0.5, 0.3333, 0.2217], ["C", 0.6667, 0.6667, 0.2217], ["C", 0.8333, 0.0, 0.2217], ["C", 0.6667, 0.1667, 0.2217], ["C", 0.8333, 0.5, 0.2217], ["C", 0.0, 0.8333, 0.2217], ["C", 0.0, 0.3333, 0.2217], ["H", 0.1667, 0.6667, 0.2439], ["H", 0.3333, 0.0, 0.2439], ["H", 0.1667, 0.1667, 0.2439], ["H", 0.3333, 0.5, 0.2439], ["H", 0.5, 0.8333, 0.2439], ["H", 0.5, 0.3333, 0.2439], ["H", 0.6667, 0.6667, 0.2439], ["H", 0.8333, 0.0, 0.2439], ["H", 0.6667, 0.1667, 0.2439], ["H", 0.8333, 0.5, 0.2439], ["H", 0.0, 0.8333, 0.2439], ["H", 0.0, 0.3333, 0.2439], ["Si", 0.6341, 0.6383, 0.7563], ["O", 0.8142, 0.663, 0.6017], ["O", 0.1116, 0.291, 0.7749], ["O", 0.0198, 0.9951, 0.6015], ["O", 0.8414, 0.4857, 0.8251], ["Si", 0.0094, 0.2523, 0.6988], ["Sr", 0.485, 0.4835, 0.8105], ["O", 0.8066, 0.6356, 0.9653], ["O", 0.6453, 0.4647, 0.9207], ["O", 0.8254, 0.1804, 0.7855], ["O", 0.6509, 0.2472, 0.8776], ["O", 0.5049, 0.6987, 0.8897], ["Sr", 0.3066, 0.4857, 0.9304], ["O", 0.0182, 0.0131, 0.8422], ["O", 0.635, 0.1883, 0.6996], ["Sr", 0.0863, 0.2795, 0.8593], ["Sr", 0.6308, 0.9555, 0.7021], ["O", 0.6638, 0.7745, 0.7359], ["O", 0.0397, 0.3648, 0.9065], ["O", 0.9888, 0.3783, 0.6819], ["O", 0.8208, 0.1507, 0.8547], ["O", 0.8785, 0.5513, 0.6773], ["Sr", 0.7664, 0.2929, 0.9273], ["Sr", 0.2236, 0.5216, 0.7447], ["O", 0.2271, 0.6508, 0.9051], ["Sr", 0.0021, 0.7463, 0.6321], ["O", 0.098, 0.9305, 0.7681], ["Sr", 0.9043, 0.0044, 0.7567], ["O", 0.4834, 0.0062, 0.9674], ["O", 0.5328, 0.5284, 0.6695], ["O", 0.3908, 0.9443, 0.6941], ["Si", 0.0635, 0.9611, 0.8706], ["Sr", 0.3853, 0.1834, 0.8898], ["Sr", 0.3533, 0.8618, 0.64], ["O", 0.0847, 0.6115, 0.7151], ["Si", 0.9842, 0.3232, 0.7855], ["O", 0.4582, 0.1781, 0.6602], ["Sr", 0.0896, 0.4277, 0.6272], ["O", 0.1184, 0.6901, 0.8187], ["O", 0.3788, 0.168, 0.7144], ["Si", 0.3395, 0.0063, 0.9548], ["O", 0.4943, 0.0088, 0.6021], ["Si", 0.0094, 0.5292, 0.8303], ["O", 0.0014, 0.9771, 0.9645], ["O", 0.9867, 0.4538, 0.767], ["Si", 0.6553, 0.4927, 0.9527], ["O", 0.6654, 0.8392, 0.9641], ["O", 0.6024, 0.9228, 0.6551], ["Si", 0.0313, 0.5561, 0.6836], ["Si", 0.0082, 0.985, 0.6783], ["Si", 0.0653, 0.5249, 0.8989], ["O", 0.6438, 0.3146, 0.601], ["Sr", 0.3093, 0.2382, 0.7576], ["O", 0.6018, 0.5822, 0.8542], ["Sr", 0.2089, 0.9915, 0.8133], ["O", 0.7038, 0.6958, 0.7871], ["O", 0.3361, 0.6659, 0.9647], ["O", 0.6631, 0.3548, 0.9675], ["O", 0.9933, 0.9512, 0.7112], ["Si", 0.4657, 0.1207, 0.6918], ["O", 0.3412, 0.9952, 0.9224], ["Sr", 0.6642, 0.4776, 0.6332], ["Sr", 0.1756, 0.888, 0.7209], ["Sr", 0.0112, 0.7994, 0.9295], ["O", 0.1947, 0.8585, 0.9672], ["Sr", 0.8332, 0.9896, 0.6279], ["O", 0.4586, 0.5191, 0.7592], ["Sr", 0.5077, 0.848, 0.9295], ["O", 0.5149, 0.4955, 0.9661], ["O", 0.1936, 0.869, 0.6018], ["O", 0.4956, 0.485, 0.6022], ["Sr", 0.668, 0.2159, 0.8182], ["O", 0.8724, 0.8515, 0.6629], ["O", 0.3491, 0.5573, 0.844], ["O", 0.1569, 0.319, 0.9649], ["O", 0.1479, 0.6399, 0.6597], ["O", 0.1556, 0.0122, 0.6636], ["Sr", 0.741, 0.6657, 0.6969], ["O", 0.0315, 0.3969, 0.8175], ["Sr", 0.8067, 0.3746, 0.7278], ["O", 0.1701, 0.3317, 0.7123], ["Sr", 0.5034, 0.6698, 0.6328], ["O", 0.8305, 0.189, 0.9655], ["Sr", 0.9221, 0.6627, 0.7821], ["O", 0.0382, 0.5247, 0.8641], ["O", 0.3395, 0.1492, 0.967], ["Sr", 0.3324, 0.3064, 0.6801], ["O", 0.1842, 0.3081, 0.6021], ["O", 0.7058, 0.0574, 0.9043], ["O", 0.8488, 0.1899, 0.6032], ["O", 0.3608, 0.4014, 0.8849], ["O", 0.3149, 0.6545, 0.6039], ["Si", 0.4525, 0.5587, 0.8694], ["Sr", 0.7393, 0.8678, 0.857], ["O", 0.9424, 0.5495, 0.9132], ["Sr", 0.7767, 0.5331, 0.8747], ["O", 0.1033, 0.0841, 0.8948], ["Sr", 0.3113, 0.7675, 0.8601], ["O", 0.6574, 0.8247, 0.6003], ["O", 0.4262, 0.2262, 0.8018], ["O", 0.9225, 0.8095, 0.8815], ["O", 0.9862, 0.5268, 0.6021], ["O", 0.5463, 0.9834, 0.8556], ["O", 0.0058, 0.1433, 0.6733], ["Si", 0.6802, 0.1092, 0.8739], ["O", 0.2099, 0.9524, 0.864], ["Sr", 0.6631, 0.1651, 0.6349], ["Sr", 0.2629, 0.1287, 0.6171], ["Sr", 0.9655, 0.1279, 0.9331], ["O", 0.8793, 0.1665, 0.7201], ["O", 0.7242, 0.5588, 0.7439]]}, "definitions": "The barrier for holes is the channel's valence edge less the insulator's, and that for electrons is the insulator's conduction edge less the channel's. By our own rule, the glass's valence edge passes over one filled level for every 20 anions, which in oxides usually puts it 0.2 to 0.7 eV under the highest, and with nitrogen can put it further. Its conduction edge passes over up to as many empty levels that are spread over fewer than ten atoms.", "run_times": ["r²SCAN and HSE06 on the channel's crystal (8 atoms): 8 s on 16 vCPUs (Intel Xeon).", "melt, quench and vibrations of the glass with PET-MAD, 6 runs (106 atoms): 1,825 to 1,887 s each on 4 vCPUs (AMD EPYC).", "r²SCAN relaxation of the glass in the DFT code, 6 runs (106 atoms): 138 to 912 s each on 16 vCPUs (AMD EPYC, Intel Xeon).", "levels of the glass in the DFT code, once with HSE06 and twice with dielectric-dependent PBE0, 6 runs (106 atoms): 237 to 476 s each on 16 vCPUs (AMD EPYC, Intel Xeon).", "melt and quench of the insulator on the channel with PET-MAD, 10 runs (279 atoms): 825 to 1,529 s each on 16 vCPUs (AMD EPYC, Intel Xeon).", "r²SCAN relaxation of the stack in the DFT code, 10 runs (375 atoms): 237 to 574 s each on 16 vCPUs (Intel Xeon)."]}